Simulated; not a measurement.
{"formula": "Ca2PdCu3Sn4", "space_group": "P-4m2", "property": "plasma frequency and Fermi velocity", "method": {"name": "r²SCAN", "program": "The DFT code and BoltzTraP2 26.3.1", "known_error": "In our tests on 28 metals, its plasma frequencies missed the measured ones by 13% in the median and were mostly too high, most of all in the magnets Fe and FeSn, at 1.7 and 2.6 times the measured."}, "notes": ["BoltzTraP2 interpolated the bands from 1560 irreducible k-points. The sums over the Fermi surface are at 300 K, without spin–orbit coupling. The plasma frequency is Drude's, unscreened. All electrons are taken to have one mean free path λ, which isn't calculated. Correlations that make electrons heavier are left out."], "structure": {"cell": {"a": 4.481, "c": 10.666}, "sites": [["Ca", "2g", 0, 0.5, 0.2396], ["Pd", "1a", 0, 0, 0], ["Cu", "1b", 0.5, 0.5, 0], ["Cu", "2g", 0, 0.5, 0.6343], ["Sn", "1c", 0.5, 0.5, 0.5], ["Sn", "1d", 0, 0, 0.5], ["Sn", "2g", 0, 0.5, 0.8715]], "relaxed_in": "r²SCAN", "starting_structure": "a calculated one from the Alexandria database"}, "values": {"plasma_frequency_eV": 5.41, "rms_fermi_velocity_1e5_m_per_s": 7.61, "resistivity_times_mean_free_path_1e-16_ohm_m2": 13.3, "lowest_plasma_frequency_eV": 4.01, "highest_plasma_frequency_eV": 5.98, "resistivity_times_mean_free_path_along_best_axis_1e-16_ohm_m2": 11.1, "resistivity_times_mean_free_path_along_worst_axis_1e-16_ohm_m2": 22.4}, "ground_state": {"method": "r²SCAN", "program": "dft", "energy_above_hull_meV_per_atom": 47, "magnetic_order": "none"}, "notes_on_the_results": {"notes": ["The plasma frequency is 5.98 eV in the ab plane and 4.01 along c, with a root mean square of 5.41. On their own k-mesh, these sums have 0.41 states per eV and atom at the Fermi level.", "The resistivity times λ is 11.1 × 10⁻¹⁶ Ω m² in the ab plane and 22.4 along c, with a harmonic mean of 13.3."]}, "run_times": {"this_property": ["r²SCAN single point with band energies (10 atoms, 216 k-points, bands at 50 k-points): 31 s on 4 vCPUs (AMD EPYC).", "r²SCAN single point with band energies, 9 runs (10 atoms, 216 k-points): from 17 s (bands at 105 k-points) to 40 s (bands at 780 k-points) on 16 vCPUs (AMD EPYC), summing to 4.8 min.", "BoltzTraP2, band interpolation and Boltzmann transport, 5 runs (10 atoms, 6 bands): from 8 s (50 irreducible k-points) to 27 s (1,560 irreducible k-points) on 4 vCPUs (AMD EPYC), summing to 68 s.", "Together these used 83 vCPU-minutes."]}}